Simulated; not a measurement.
{"step": "CH2NH* → CH2* + NH*", "face": "Mo₃Si(110)", "about": "Part of a network of reactions for the thermal atomic layer deposition of Mo3Si on itself. The slab was cut from the crystal at rev-vdW-DF2's lattice (a = 4.891 Å), and is 6.7 Å thick, with its lowest 44% of atoms held and Si outermost. In rev-vdW-DF2 it had the lowest surface energy of 15 endings of 5 low-index faces that aren't polar, each in its smallest cell, at chemical potentials midway between those of the film's equilibria with its two neighbouring solids. In rev-vdW-DF2's tests of this slab with Cl, CO and an adatom, a finer k-mesh than the energies' moved an energy of adsorption by up to 0.008 eV (0.5%), a wider cell (where the site was the same) by 0.005 eV (0.3%), and more held layers by 0.05 eV (3.1%), where the percentages are of those energies' mean size.", "method": "Plane-wave PAW DFT in our DFT code. rev-vdW-DF2 made the structures and vibrations, from starts that learned potentials proposed, and r²SCAN+rVV10, optB88-vdW and RPBE are single points on those structures. optB88-vdW is close kin to rev-vdW-DF2, so their agreement shows little, and RPBE has no dispersion, so it binds large fragments too weakly. A star marks what is adsorbed. Each fragment is alone in its cell on a clean face, where a film that grows is crowded and rough. Energies are electronic, with no zero-point energy unless they say so. The slab is Mo48Si24, with its lowest 32 atoms held, in a cell of 1.35 nm² by 22.5 Å, with a dipole correction. Its k-mesh is 2×2 shifted for structures and 3×3 shifted for energies, which are extrapolated from a Gaussian smearing of 0.2 eV. Each energy had a search for lower electronic states. rev-vdW-DF2's also tested for a magnet, and the other methods have spin only where it found one. Wavenumbers are with the slab held still, so by the reduced mass the stretch of a bond to one of its atoms is too low, by up to about half where that atom is much the lighter. Reactants and products are each at their lowest found, and apart, from runs that aren't among those timed here. Free molecules and solids were relaxed in rev-vdW-DF2 too, in cells and meshes of their own, and each method has one cutoff for them and the slab. Atoms count as bonded within 1.22 times the sum of their covalent radii plus 0.1 Å, and hollows of different stacking aren't told apart.", "search": "The learned potential PET-MAD began 18 scans and 40 guesses with the bonds half made, and refined the lowest, which it also tried at 24 other places. Another learned potential climbed from 32 copies of the lowest tops. DFT tried 4 of the lowest paths, and a lower one may exist. Moves between sites and conformers are taken to be faster than the step. One calculator jumped between all these structures, which is the likely cause of any warning on its trajectory's energy.", "known_errors": ["Against 15 barriers of small molecules on Ru, Rh, Ir and NiAl, derived from measurements (three are those of functionals that match molecular beams, one of them RPBE), the mean absolute error was 0.41 eV (46% of the mean size) in rev-vdW-DF2, 0.50 (55%) in r²SCAN+rVV10, 0.35 (39%) in optB88-vdW and 0.16 (18%) in RPBE. On average rev-vdW-DF2 put the 7 from the gas 0.56 eV (77%) too low, the 5 splittings on the surface 0.29 eV (31%) too low and the 3 recombinations 0.28 eV (22%) too high. In rev-vdW-DF2, 29 differences between them of over 0.2 eV (0.87 on average) were 58% off, and 86% had the right sign. So rev-vdW-DF2 missed our pass mark (0.2 eV and 25%, with differences under 50% off and 85% right in sign). RPBE met it. Trends between faces are barely tested. No measured case had a halogen, a precursor or a large ligand, or was on Mo or a silicide.", "A random 162 steps were searched again on PET-MAD alone, about three times as hard and from another seed. In rev-vdW-DF2 its top was over 0.1 eV lower (about 14% of a typical barrier) in 24, and that much higher in 11. Only 10 of the lower ones were converged saddles that lead to the products, and those were at most 0.5 eV lower.", "As a test of the program alone, VASP made r²SCAN+rVV10 single points on the same structures for 1099 steps of smaller fragments without spin. Its barriers differed from our DFT code's by a mean 0.004 eV (0.6% of their mean size), and by at most 0.03."], "outcome": "The top is a saddle that was converged on DFT's forces, with a negative curvature along its mode. DFT relaxations from its two sides gave the structures before and after it. Those could stop at 0.05 eV/Å, so either may be a shelf and no true minimum.", "top_above_the_reactants_eV": {"rev-vdW-DF2": 1.43, "r²SCAN+rVV10": 1.53, "optB88-vdW": 1.37, "RPBE": 1.46, "range": "0.16 eV, 11% of their mean size (0.16 eV without RPBE)"}, "top_above_the_free_molecule_eV": {"rev-vdW-DF2": -0.27, "r²SCAN+rVV10": -0.25, "optB88-vdW": -0.29, "RPBE": 0.53, "range": "0.82 eV, 245% of their mean size (0.04 eV without RPBE)", "signs": "differ, but only by RPBE's"}, "reaction_energy_eV": {"rev-vdW-DF2": -0.2, "r²SCAN+rVV10": -0.21, "optB88-vdW": -0.24, "RPBE": -0.12, "range": "0.12 eV, 62% of their mean size (0.04 eV without RPBE)", "signs": "agree"}, "rates": {"about": "By transition-state theory, at kT/h over the highest in free energy of the top and the two sides, with no tunnelling, diffusion or count of equivalent paths. Where two fragments meet, a constant is per site, and is to be multiplied by both coverages. The adsorbate's atoms vibrate harmonically on a rigid slab, with imaginary modes and those under 50 cm⁻¹ raised to that, which understates the entropy of what is loosely bound.", "°C": [200, 300, 400], "forward": {"rev-vdW-DF2_zero_point_change_to_the_top_eV": -0.14, "rev-vdW-DF2_prefactor_over_the_top_at_300_°C_per_s": "1.5e+13", "log10_rate_constant_per_s": {"rev-vdW-DF2": [-0.6, 1.9, 3.6], "r²SCAN+rVV10": [-1.7, 1.0, 2.9], "optB88-vdW": [0.0, 2.4, 4.1], "RPBE": [-1.0, 1.6, 3.4], "range": [1.7, 1.4, 1.2], "range_without_RPBE": [1.7, 1.4, 1.2]}}, "backward": {"rev-vdW-DF2_zero_point_change_to_the_top_eV": -0.04, "rev-vdW-DF2_prefactor_over_the_top_at_300_°C_per_s": "1.1e+13", "log10_rate_constant_per_s": {"rev-vdW-DF2": [-3.9, -0.9, 1.2], "r²SCAN+rVV10": [-5.1, -1.9, 0.4], "optB88-vdW": [-3.7, -0.7, 1.4], "RPBE": [-3.5, -0.5, 1.5], "range": [1.6, 1.4, 1.1], "range_without_RPBE": [1.4, 1.2, 1.0]}}, "from_the_gas": {"about": "Of an ideal gas that is trapped at every collision, and then either leaves or takes this step, on 15 sites a nm².", "collisions_per_site_and_s_at_10_Pa": [15000.0, 14000.0, 13000.0], "log10_chance_per_collision": {"rev-vdW-DF2": [-1.3, -1.7, -2.0], "r²SCAN+rVV10": [-1.5, -1.9, -2.2], "optB88-vdW": [-1.1, -1.6, -1.9], "RPBE": [-9.8, -8.8, -8.0], "range": [8.7, 7.2, 6.1], "range_without_RPBE": [0.4, 0.3, 0.3]}}}, "in_rev-vdW-DF2": {"apart": {"CH2NH*": "C to 1 Mo; N to 1 Mo and 1 Si", "CH2*": "C to 1 Mo and 1 Si", "NH*": "N to 2 Mo and 1 Si"}, "along_the_path": {"before": {"eV_against_the_top_on_the_structures_mesh": -1.37, "parting_C1–N4_Å": 1.49, "bonded": "C to 1 Mo; N to 1 Mo and 1 Si"}, "top": {"eV_against_the_top_on_the_structures_mesh": 0.0, "parting_C1–N4_Å": 2.3, "bonded": "C to 1 Mo; N to 1 Mo and 1 Si"}, "after": {"eV_against_the_top_on_the_structures_mesh": -1.57, "parting_C1–N4_Å": 2.97, "bonded": "C to 1 Mo and 1 Si; N to 2 Mo and 1 Si"}}, "at_the_top": {"bonds_to_the_slab_Å": {"C1–Mo(s)": [2.08], "N4–Si(s)": [1.75], "N4–Mo(s)": [2.1]}, "own_bonds_Å": {"C1–H2": 1.1, "C1–H3": 1.1, "N4–H5": 1.03}, "bader_charge_e": -1.39, "bader_charges_e": {"C1": -0.34, "H2": 0.04, "H3": 0.02, "N4": -1.48, "H5": 0.37}, "work_function_eV": {"clean": 4.7, "with_it": 4.51}, "d_band_centre_of_the_bonded_atoms_when_clean_eV": -0.28, "largest_move_of_a_slab_atom_Å": 0.18, "wavenumbers_cm-1": "407i 171 197 372 484 506 580 622 674 820 883 1347 2967 3044 3351", "structure_Å": "C1 0.00 0.00 1.56; H2 -0.55 0.69 2.23; H3 0.44 -0.83 2.14; N4 -2.05 -0.95 1.14; H5 -2.67 -1.36 1.86; Mo(s) 0.40 0.40 -0.44; Mo(s) -2.77 0.14 -0.51; Si(s) -1.10 -1.92 0.03"}}, "notes": ["No barrier was sought between the gas and its adsorbed state."], "run_times": ["a search for a fragment's poses with the learned potential PET-MAD (77 atoms): 403 s on 16 vCPUs (Intel Xeon).", "a search for a step's saddles with the learned potential PET-MAD (77 atoms): 337 s on 16 vCPUs (AMD EPYC).", "rev-vdW-DF2 search for a saddle and its ends in our DFT code, with the learned potential PET-MAD choosing the steps, 2 runs (77 atoms): 442 to 1,497 s each on 16 vCPUs (AMD EPYC, Intel Xeon).", "rev-vdW-DF2 relaxation of a slab in our DFT code (72 atoms): 31 s on 16 vCPUs (AMD EPYC).", "rev-vdW-DF2 single point on a slab in our DFT code, with a search for lower electronic states, 3 runs (72 to 77 atoms): 19 to 259 s each on 16 vCPUs (AMD EPYC).", "r²SCAN+rVV10 single point on a slab in our DFT code, with a search for lower electronic states, 2 runs (72 to 77 atoms): 95 to 174 s each on 16 vCPUs (AMD EPYC).", "optB88-vdW single point on a slab in our DFT code, with a search for lower electronic states, 2 runs (72 to 77 atoms): 30 to 47 s each on 16 vCPUs (AMD EPYC).", "RPBE single point on a slab in our DFT code, with a search for lower electronic states, 2 runs (72 to 77 atoms): 39 s each on 16 vCPUs (AMD EPYC).", "searches for saddles and their ends with a learned potential, and not DFT (77 atoms): 22 s on one shared H100.", "rev-vdW-DF2 force constants of an adsorbate by finite differences in our DFT code (77 atoms): 448 s on 16 vCPUs (AMD EPYC)."]}